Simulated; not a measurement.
{"formula": "Y4BBr6", "space_group": "Pbam", "property": "relaxed structure and formation energy", "method": {"name": "r²SCAN+rVV10", "program": "dft"}, "notes": ["A learned potential took the relaxation's first steps, and DFT finished it. No distortion of lower symmetry was looked for, except any that an order of spins or orbitals brings, so the crystal may be unstable against one.", "The hull is built from a list of measured and predicted phases of these elements, in the same method. Most of those were relaxed by a learned potential and then loosely by DFT, which in a few left the potential's cell as it was.", "In our tests the cohesive energies of 22 transition metals missed by 0.4 eV per atom on average, and a compound carries its elements' errors in proportion.", "The states at the Fermi level are averaged over about 0.1 eV.", "A label such as Y1 counts that element's sites, in the structure's order."], "structure": {"cell": {"a": 12.898, "b": 13.478, "c": 3.936}, "sites": [["Y", "4g", 0.1217, 0.1481, 0], ["Y", "4h", 0.1057, 0.9205, 0.5], ["B", "2a", 0, 0, 0], ["Br", "4g", 0.2402, 0.8236, 0], ["Br", "4h", 0.0126, 0.2635, 0.5], ["Br", "4h", 0.2354, 0.5743, 0.5]], "relaxed_in": "r²SCAN+rVV10", "before_relaxation": {"source": "a guess, made by putting other elements into another crystal's structure, and relaxing or resizing it with learned potentials", "space_group": "Pbam", "cell": {"a": 13.1, "b": 13.537, "c": 3.966}, "sites": [["Y", "4g", 0.1238, 0.1452, 0], ["Y", "4h", 0.103, 0.9177, 0.5], ["B", "2a", 0, 0, 0], ["Br", "4g", 0.2323, 0.8178, 0], ["Br", "4h", 0.0199, 0.2619, 0.5], ["Br", "4h", 0.2383, 0.5694, 0.5]]}}, "values": {"formation_energy_eV_per_atom": -1.753, "energy_above_hull_meV_per_atom": 6, "cohesive_energy_eV_per_atom": 4.71, "band_gap_eV": 0.0, "states_at_fermi_level_per_eV_per_atom": 0.29, "unenhanced_sommerfeld_coefficient_mJ_per_K2_per_mol_of_atoms": 0.67, "density_g_per_cm3": 4.11, "volume_Å3_per_atom": 31.1, "magnetic_order": "none", "dimensions_of_bonding": 3, "is_polar": false, "nearest_neighbours_Å": {"Y–B": 2.54, "Y–Br": 2.87}, "neighbours": {"Y1": "1 B at 2.54 Å, 5 Br (2 at 2.87, 2 at 2.88 and 1 at 2.96 Å) and 4 Y at 3.65 Å [YBBr₅ octahedron, angles 82 to 97°]", "Y2": "2 B at 2.62 Å (97° apart), 4 Br (1 at 2.91, 1 at 2.92 and 2 at 2.93 Å) and 5 Y (1 at 3.47 and 4 at 3.65 Å) [YB₂Br₄ octahedron, angles 84 to 97°]", "B": "6 Y (2 at 2.54 and 4 at 2.62 Å)", "Br1": "3 Y (2 at 2.93 and 1 at 2.96 Å)", "Br2": "3 Y (2 at 2.88 and 1 at 2.91 Å)", "Br3": "3 Y (2 at 2.87 and 1 at 2.92 Å)"}, "lowest_mixture_of_other_formulas": [{"formula": "Y10B2Br15", "space_group": "P-1", "share_of_atoms": 0.955, "formation_energy_eV_per_atom": -1.771, "structure_is_by_analogy": true}, {"formula": "YB4", "space_group": "P4/mbm", "share_of_atoms": 0.025, "formation_energy_eV_per_atom": -0.672, "structure_is_from": "the Materials Project"}, {"formula": "YBr3", "space_group": "C2/m", "share_of_atoms": 0.02, "formation_energy_eV_per_atom": -2.13, "structure_is_from": "the Materials Project"}], "energy_above_that_mixture_meV_per_atom": -2}, "measured": ["Measured on Y4BBr6 (C2/c): volume 27.70 Å³/atom (diffraction)."], "notes_on_the_results": {"notes": ["Through its 5 Br, Y1 shares edges with 2 Y, and corners with 6 Y (Y–Br–Y 78 to 135°). Through its 4 Br, Y2 shares corners with 8 Y (Y–Br–Y 78 to 135°). That count leaves out B.", "The formation energy is relative to hcp Y (ferromagnetic in r²SCAN+rVV10, unlike the real metal; the moments lower that metal by about 40 meV per Y atom), α-rhombohedral B and solid Br₂.", "The crystal lies 6 meV per atom above another structure of this formula, a measured one (COD 8103478) in space group C2/c. That structure has a formation energy of −1.758 eV per atom and 27.8 Å³ per atom, and is listed with 44 atoms in its primitive cell. On its own mesh of k-points, that structure's gap is zero in r²SCAN+rVV10 (a full calculation may find another magnetic order, and a gap that differs by about 1 eV).", "No lower state came from starting with parallel spins. The first, coarse run had moments, which died in the relaxation."], "on_the_method": {"known_error": "On compounds with a large volume per atom in our tests, it missed measured formation enthalpies by 0.06 eV per atom and volumes by 1.7% on average. Its competing phases and elements may have used any of our builds. Put on one zero, their energies agreed within 0.13 meV per atom in nine of ten, but about one magnetic run in fifty ended in another state."}}, "run_times": {"relaxation_and_ground_state": ["The learned potential PET-MAD, first guess at the structure, which DFT may not use (22 atoms): 12 s on 4 vCPUs (AMD EPYC).", "r²SCAN+rVV10 single point, 2 runs (22 atoms): 39 s (12 k-points, spin-polarised) and 47 s (32 k-points, light settings) on 4 vCPUs (Intel Xeon).", "r²SCAN+rVV10 single point, 3 runs (22 atoms): from 11 s (32 k-points, spin-polarised, light settings) to 22 s (144 k-points) on 16 vCPUs, summing to 48 s.", "r²SCAN+rVV10 relaxation, 2 runs (22 atoms, 56 k-points, spin-polarised, 6 steps): 49 to 63 s each on 16 vCPUs (Intel Xeon).", "r²SCAN+rVV10 single point with band energies (22 atoms, 90 k-points, bands at 97 k-points): 77 s on 16 vCPUs (Intel Xeon).", "Together these used 70 vCPU-minutes."]}}